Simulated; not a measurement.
{"formula": "BN", "space_group": "F-43m", "property": "a dopant's or impurity's charge states, levels and formation energy", "of": {"defect": "O on N's site"}, "series": ["Guests on N's site in BN (F-43m)", "O on N's site in different crystals"], "results": {"r²SCAN": {"method": {"name": "r²SCAN supercell at one k-point, searched from several starting structures in PBEsol, corrected for its size, and set against HSE06's band edges, with the energies of the states that are stable or nearly so from a larger supercell of 280 atoms", "program": "VASP 6.6.1 for the supercells and the alignment of the band edges, and our DFT code for the host's permittivities, gap in HSE06 and competing phases, with our own scripts for the search, the relaxations and the size correction", "known_error": "As it's run here, 16 levels of single donors were 0.12 eV from measured ones on average, or 39% of their mean depth. It gave no value for 4 more, which may be the harder ones. The tests of the method as it's run here weren't blind: the calculation, and our rules for which values count, were refined after results on those cases had been seen, though nothing was fitted to them. With earlier builds and no larger supercell, a blind test missed our pass mark on 20 donors, whose depths were 0.15 eV from measured ones on average (75% of the mean depth). Formation energies were checked only for 8 interstitial 3d metals in Si, and were 0.43 eV (16%) from measured ones on average, and mostly too low.", "formation_energies": "They are VASP's, all lowered by 0.01 eV, which is our DFT code's difference from it on single points at a charge of +1, each with its own elements. That is because VASP's PAW files here are lighter."}, "values": {"host_band_gap_in_HSE06_eV": 5.79, "stable_charges": [1, 0], "further_charges_may_be_stable": true, "transition_levels": [{"charges": "+1/0", "above_valence_band_eV": null, "below_conduction_band_eV": null}], "formation_energy_with_fermi_level_at_valence_band_top_eV": {"+1": -1.48, "0": null, "-1": 9.57}, "formation_energy_with_fermi_level_in_mid_gap_eV": 1.42, "growth_for_these_energies": {"favours_the_defect": "most", "chemical_potentials_from_elements_at_0_K_eV": {"O": -4.1, "N": -2.44}, "in_equilibrium_with": ["solid B₆O from the Materials Project", "solid B₂O₃ from the Materials Project"]}, "unpaired_electrons": {"+1": 0, "0": 1}}, "bader_charges": {"method": "Bader's partition of r²SCAN's density in our DFT code, on VASP's structures and spins, in units of e. They are usually much smaller than formal charges.", "by_the_cell's_charge": {"+1": {"guest": -1.57, "atom_that_it_replaces": -2.26, "nearest_neighbours": [{"element": "B", "count": 4, "mean_charge": 2.3, "in_the_perfect_crystal": 2.26}]}}}, "second_code": {"method": "Our DFT code repeated the stable states in r²SCAN as single points on VASP's structures and spins, with its own PAW files and its own energies of the elements. It then searched each for a lower electronic state, with the spin free and the atoms held. The structures, the band edges, any change in a larger supercell and any hydrogen-like estimate are taken from the first calculation, so those aren't checked. For a localised carrier only the closed shell at its structure was repeated, since its energy is taken from that.", "formation_energy_from_the_elements_in_mid_gap": {"VASP_eV": -0.23, "dft_eV": -0.25, "difference_as_percent": -6.0}, "search_by_charge": {"+1": "It found no state more than 0.05 eV lower."}}}, "HSE06": {"method": {"name": "HSE06 supercell at one k-point, with the atoms relaxed from where r²SCAN left them after a search in PBEsol, and corrected for its size, with r²SCAN's changes of energy in a larger supercell of 280 atoms", "program": "Our DFT code, after the semilocal runs in VASP 6.6.1, with our own scripts for the search, the relaxations and the size correction", "known_error": "As it's run here, 19 levels of single donors were 0.10 eV from measured ones on average, or 32% of their mean depth. It gave no value for 1 more, which may be the harder ones. The tests of the method as it's run here weren't blind: the calculation, and our rules for which values count, were refined after results on those cases had been seen, though nothing was fitted to them. With an earlier build of VASP, no larger supercell and the atoms held, a blind test missed our pass mark on 20 donors, whose depths were 0.13 eV from measured ones on average (59% of the mean depth)."}, "values": {"host_band_gap_eV": 5.79, "stable_charges": [1, -1], "further_charges_may_be_stable": true, "transition_levels": [{"charges": "+1/-1", "above_valence_band_eV": 5.39, "below_conduction_band_eV": 0.4}]}}, "DD-RSH-CAM": {"method": {"name": "DD-RSH-CAM supercell at one k-point, with the atoms relaxed from where r²SCAN left them after a search in PBEsol, and corrected for its size, with r²SCAN's changes of energy in a larger supercell of 280 atoms", "program": "Our DFT code, after the semilocal runs in VASP 6.6.1, with our own scripts for the search, the relaxations and the size correction", "known_error": "As it's run here, 20 levels of single donors were 0.15 eV from measured ones on average, or 50% of their mean depth, and mostly too deep. The tests of the method as it's run here weren't blind: the calculation, and our rules for which values count, were refined after results on those cases had been seen, though nothing was fitted to them. With an earlier build of VASP, no larger supercell and the atoms held, a blind test missed our pass mark on 17 donors, whose depths were 0.19 eV from measured ones on average (79% of the mean depth)."}, "values": {"host_band_gap_eV": 6.54, "stable_charges": [1, -1], "further_charges_may_be_stable": true, "transition_levels": [{"charges": "+1/-1", "above_valence_band_eV": 5.88, "below_conduction_band_eV": 0.67}]}}}, "agreement": "The functionals r²SCAN, HSE06 and DD-RSH-CAM agree that this defect can turn positive (a donor level), but not on whether it can also turn negative (an acceptor level): in r²SCAN it is stable at a charge of +1 and 0; in HSE06 and DD-RSH-CAM at +1 and −1. A level counts here however deep it is, and needn't dope the crystal. Further charges may be stable in each. The one level that can be compared is (+1/−1): HSE06 and DD-RSH-CAM put it 93% and 90% of the way up their gaps, and differ by 3% of the gap. Levels that aren't settled in r²SCAN are left out of this comparison, and may differ more. These results aren't independent: the hybrids start from r²SCAN's structures and spins, or from each other's, and try no other charge, and r²SCAN takes HSE06's band edges.", "formation_energy_from_the_elements_in_mid_gap": {"about": "The guest comes from its element at 0 K, and any atom that it replaces returns to its own, so no compound limits their chemical potentials. The Fermi level is in the middle of HSE06's gap, and each method has its own lowest charge there. The elements have r²SCAN's structures and magnetic orders in each method, but for weak moments and moves worth under 0.05 eV, and any change that r²SCAN found in a larger supercell is added in each. Unless it's noted otherwise, the r²SCAN and rev-vdW-DF2 values are VASP's, shifted by our DFT code's difference from it on single points in r²SCAN. The HSE06 value comes from the same code and supercells as its levels, with no dispersion forces. The rev-vdW-DF2 value comes from single points in VASP on r²SCAN's structures and spins, at each charge within 0.5 eV of the lowest in r²SCAN. HSE06's and rev-vdW-DF2's formation energies haven't been checked against measurements.", "r²SCAN": {"program": "VASP, shifted towards our DFT code", "charge": 1, "energy_eV": -0.25}, "HSE06": {"program": "our DFT code", "charge": 1, "energy_eV": -0.06, "by_charge_with_fermi_level_at_valence_band_top_eV": {"+1": -2.95, "−1": 7.82}}, "rev-vdW-DF2": {"program": "VASP, shifted towards our DFT code", "charge": 1, "energy_eV": -0.12}, "agreement": {"on_the_sign": "too near zero to tell", "spread_eV": 0.19, "spread_as_percent_of_the_mean_size": 133}}, "explaining_quantities": {"about": "These are for the first supercell, and the charges that came out stable, except those whose energy is only an estimate. Each functional relaxes from the last one's structure, and stops once it's predicted to gain under 8 meV more (16 in r²SCAN, after its first step), so distances may be a few hundredths of an Å off its own minimum, or still the last one's. One k-point can split bonds that should be equal, by as much as 6% for a soft centre in a narrow gap, and so a splitting of that size doesn't show a real distortion. A guest's move off its site may be false too. Orbitals are Kohn–Sham ones at the supercell's one k-point, which misses the band edges, and count from that functional's own valence-band top with no correction for the cell's charge, so they aren't transition levels. The nearest atoms needn't all be bonded.", "host_band_edges_on_r²SCAN's_structure_with_the_mean_potentials_aligned": {"r²SCAN": {"valence_band_top_eV": 0.0, "conduction_band_bottom_eV": 4.98}, "HSE06": {"valence_band_top_eV": -0.7, "conduction_band_bottom_eV": 5.09}}, "host_static_permittivity_in_r²SCAN_principal_values": [6.9, 6.9, 6.9], "r²SCAN": {"moments_and_shares": "within VASP's atomic spheres", "nearest_atoms_of_the_replaced_atom_Å": {"B": [1.56, 1.56, 1.56, 1.56]}, "by_charge": {"+1": {"no_atom_moved_in_this_functional": true, "nearest_atoms_Å": {"B": [1.63, 1.64, 1.64, 1.65]}, "guest_off_its_site_Å": 0.0, "largest_move_of_a_host_atom_Å": 0.08, "the_cell's_moment_μB": 0, "highest_filled_orbital": {"eV": -0.25, "percent_on_the_guest": 0}, "lowest_empty_orbital": {"eV": 5.3, "percent_on_the_guest": 8}}, "0": {"is_settled": false, "nearest_atoms_Å": {"B": [1.55, 1.55, 1.55, 2.12]}, "guest_off_its_site_Å": 0.19, "largest_move_of_a_host_atom_Å": 0.37, "percent_of_the_trapped_carrier_on_the_guest": 8}}}, "HSE06": {"moments_and_shares": "Hirshfeld's and Voronoi's, in our DFT code", "nearest_atoms_of_the_replaced_atom_Å": {"B": [1.56, 1.56, 1.56, 1.56]}, "by_charge": {"+1": {"no_atom_moved_in_this_functional": true, "nearest_atoms_Å": {"B": [1.63, 1.64, 1.64, 1.65]}, "guest_off_its_site_Å": 0.0, "largest_move_of_a_host_atom_Å": 0.08, "the_cell's_moment_μB": 0, "highest_filled_orbital": {"eV": -0.28, "percent_on_the_guest": 0}, "lowest_empty_orbital": {"eV": 6.14, "percent_on_the_guest": 4}}, "-1": {"nearest_atoms_Å": {"B": [1.53, 1.53, 1.53, 2.33]}, "guest_off_its_site_Å": 0.18, "largest_move_of_a_host_atom_Å": 0.59, "the_cell's_moment_μB": 0, "highest_filled_orbital": {"eV": 3.09, "percent_on_the_guest": 1}, "lowest_empty_orbital": {"eV": 6.61, "percent_on_the_guest": 1}}}}, "DD-RSH-CAM": {"moments_and_shares": "Hirshfeld's and Voronoi's, in our DFT code", "nearest_atoms_of_the_replaced_atom_Å": {"B": [1.56, 1.56, 1.56, 1.56]}, "by_charge": {"+1": {"no_atom_moved_in_this_functional": true, "nearest_atoms_Å": {"B": [1.63, 1.64, 1.64, 1.65]}, "guest_off_its_site_Å": 0.0, "largest_move_of_a_host_atom_Å": 0.08, "the_cell's_moment_μB": 0, "highest_filled_orbital": {"eV": -0.29, "percent_on_the_guest": 0}, "lowest_empty_orbital": {"eV": 6.93, "percent_on_the_guest": 4}}, "-1": {"nearest_atoms_Å": {"B": [1.52, 1.53, 1.53, 2.34]}, "guest_off_its_site_Å": 0.18, "largest_move_of_a_host_atom_Å": 0.59, "the_cell's_moment_μB": 0, "highest_filled_orbital": {"eV": 3.17, "percent_on_the_guest": 1}, "lowest_empty_orbital": {"eV": 7.39, "percent_on_the_guest": 1}}}}}, "structure": {"host": {"relaxed_in": "r²SCAN", "relaxed_by": "our DFT code", "cell": {"a": 3.61}, "sites": [["B", "4a", 0, 0, 0], ["N", "4c", 0.25, 0.25, 0.25]], "starting_structure": "a measured one from the Crystallography Open Database"}, "defect_in_r²SCAN": {"supercell_vectors_Å": [[-7.219, 0.0, 7.219], [0.0, 7.219, 7.219], [-7.219, 7.219, 0.0]], "the_16_nearest_atoms_from_the_guest_by_charge_Å": {"+1": [["B", -0.94, -0.94, -0.94], ["B", 0.95, -0.95, 0.95], ["B", 0.95, 0.95, -0.95], ["B", -0.95, 0.95, 0.95], ["N", 0.0, -1.8, -1.8], ["N", -1.8, -1.8, 0.0], ["N", -1.8, 0.0, -1.8], ["N", 1.8, -1.8, 0.0], ["N", 0.0, -1.8, 1.8], ["N", -1.8, 0.01, 1.8], ["N", 1.8, 0.0, 1.8], ["N", 1.8, 0.01, -1.8], ["N", -1.8, 1.8, 0.0], ["N", 0.0, 1.8, -1.8], ["N", 0.0, 1.8, 1.8], ["N", 1.8, 1.8, 0.0]], "0, not settled": [["B", -1.01, 0.83, 0.83], ["B", 0.83, -1.01, 0.83], ["B", 0.83, 0.83, -1.01], ["B", -1.23, -1.23, -1.22], ["N", -0.11, 1.71, 1.71], ["N", 1.71, -0.11, 1.71], ["N", 1.71, 1.71, -0.11], ["N", 1.68, -1.9, -0.11], ["N", -1.9, -0.11, 1.68], ["N", -0.11, -1.9, 1.68], ["N", -1.9, 1.68, -0.11], ["N", 1.68, -0.11, -1.9], ["N", -0.11, 1.68, -1.9], ["N", -0.11, -1.94, -1.94], ["N", -1.94, -0.11, -1.94], ["N", -1.94, -1.94, -0.11]]}}}, "notes": {"on all the methods": ["Charges from +1 to −1 were calculated, in a supercell of 128 atoms whose images lie 10.2 Å apart. There, at one mean-value k-point, away from Γ, VASP relaxed 42 defect structures with PBEsol, and then, with r²SCAN, the best at each charge that the defect held. A relaxation stops, often at its first step in the second functional, once it is predicted to gain under 4 meV more in the first or 8 meV in the second (16 after its first step), and that gain is counted. One that runs out of steps may have up to 50 meV left. The size correction (after Kumagai and Oba) uses a static permittivity of 6.9. Of the structures in PBEsol, 28 began from random distortions, at charges of +1, 0 and −1. Where PBEsol left other forms near the best there, the lowest few were relaxed in r²SCAN too. Last, two in PBEsol began from the best structure of a nearby charge. That stage, with its finds carried to nearby charges, lowered the first supercell's own state by 0.32 eV at −1.", "Only the nearest neighbours are listed, so longer bonds may be left out.", "Every value leaves out spin–orbit coupling, which in r²SCAN hardly changes the host's gap.", "The host was relaxed with its symmetry kept. On a coarser k-mesh that both codes took, VASP's gap with the supercell's PAW files differs from our DFT code's in HSE06 by −0.008 eV (−0.1%), and in DD-RSH-CAM by −0.005 eV (−0.1%).", "DD-RSH-CAM's share of exact exchange comes from the electronic permittivity in r²SCAN, and wasn't made self-consistent. Fitted to the screening in the random-phase approximation on r²SCAN's bands, its inverse range is 1.65 Å⁻¹.", "The search can still miss a lower structure. In 91 settled defects of a random sample, twelve further random starting structures at each charge that they held lowered the least energy at some Fermi level by over 0.1 eV in 11, in r²SCAN's first supercell. The median of those falls was 0.4 eV (17% of the gap), and the largest 1.9 eV. Counting unstable charges too, 27 of 424 states fell by over 0.1 eV. This record's values include no such further random structures.", "At a charge of −1, the stage with random starts replaced the search's earlier state, for a gain of under 0.5 eV. That earlier state didn't go on to any larger supercell or hybrid, where it could be the lower. ", "To scale any error here, 0.1 eV is 1.7% of this crystal's gap in HSE06. The tests and other runs of ours that the methods' notes cite mostly used earlier builds of the programs."], "on r²SCAN": ["Aligned by the mean electrostatic potential, HSE06's valence-band top lies 0.70 eV below r²SCAN's, and its conduction-band bottom 0.11 eV above r²SCAN's, whose gap is 4.98 eV with the supercell's settings. Unless it is said below, a deep level stays put while those edges move, so its depth changes by that edge's shift.", "With r²SCAN, VASP also relaxed the states that are stable or nearly so in a larger supercell, of 280 atoms whose images lie 13.0 Å apart, and corrected them likewise. That changed their energies by −0.03 eV at +1, −0.03 eV at 0, 0.00 eV at 0 with the electron trapped and −0.07 eV at −1. The results include those changes, while the structures and the relaxation that follows a capture are the first cell's. Any other charge takes the change of the nearest one that was repeated without a trapped carrier. Counting from the valence-band top, the first cell alone gave (+1/0) at 5.17 eV. Not all of that is settled.", "It isn't known whether the defect can turn negative.", "At a charge of +1, it has 4 B at 1.64 Å, where N had 4 B at 1.56 Å. At a charge of 0 the defect has the localised electron. 49% of its orbital is on one B, with 8% on one O nearby. The B's 3 bonds to N, of 1.53 Å, shorten by 0.03 Å, and its bond to O, of 1.63 Å, lengthens by 0.49 Å. The B moves 0.32 Å relative to those neighbours.", "At a charge of −1 it or the atoms near it can rearrange, but the best such structure that was found misses being stable by 0.06 eV where it comes nearest: it has 3 B at 1.54 Å, where N had 4 B at 1.56 Å (of which 1 B is now 2.33 Å away).", "The following capture's numbers are only for information, and aren't settled, since the energy of one of its two charges isn't. At a charge of 0 the defect can capture a hole from the valence-band top, which frees 5.20 eV. The atoms then move, by 1.4 amu^½ Å in mass-weighted distance, and give 0.92 eV to phonons, so the emission peaks at 4.27 eV. Of that relaxation, 0.15 eV is the correction for the cell's size, mostly for the ions' polarisation beyond it. The motion and its forces are only those within the cell. By the forces that set off that motion, the phonons' mean energy is 92 meV, and so the Huang–Rhys factor is 10. That makes the band 0.69 eV wide at half its height in the cold, and 0.71 eV at 300 K. The two states' parabolas cross 4.9 eV up, which is the classical barrier to capture without light. Any error in HSE06's gap passes into these energies.", "At a charge of 0 the electron is loosely trapped. In our tests such ones came out up to 1.1 eV deeper than in HSE06, so that charge's energy and levels aren't settled.", "These numbers aren't settled, and are only for information. With the Fermi level at the valence-band top, the formation energy came out at 3.72 eV at a charge of 0. A localised carrier's energy is from an orbital of the distorted cell without it, and moves with its band edge from r²SCAN to HSE06. Counted from the valence-band top, the runs put the level (+1/0) at 5.20 eV.", "N₂ and O₂ are taken as no richer than at 1000 K and 1 bar, and all else is at 0 K. With the Fermi level less than 1.48 eV above the valence-band top its energy is below zero, so it would form until it had pushed the Fermi level back.", "HSE06 often makes so wide a gap too narrow, by a few tenths of an eV or, in the widest, by over 2 eV, so levels may lie further from one edge or both than is given, and one just inside the true gap may be missed. The edges' error also passes into the formation energies of charged states, and of those with a shallow or localised carrier.", "The chemical potentials rest on energies at 0 K in r²SCAN, by our DFT code, of the elements, the host and any competing phases, each relaxed within its symmetry and searched for lower magnetic states in small cells. Those phases were picked from lists of known and predicted crystals by earlier calculations and learned potentials' estimates, so one may have been missed. Unmeasured cells that seem to be only the host with a little of the guest weren't counted."], "on HSE06": ["Our DFT code then relaxed the perfect cell and four of the defect's structures in HSE06, on the same lattice. The perfect cell's atoms hardly moved. The valence-band top is the perfect cell's highest level, moved by HSE06's step from its k-point to the true top, and the gap of 5.8 eV is HSE06's by our DFT code.", "At each structure's end our DFT code searched for a lower electronic state, with the net spin free. The atoms were held in that search, so it can miss a state that is lower only once they have moved. For the states that count it found none more than 0.03 eV lower.", "With r²SCAN, VASP also relaxed the states that are stable or nearly so in a larger supercell, of 280 atoms whose images lie 13.0 Å apart, and corrected them likewise. That changed their energies by −0.03 eV at +1, 0.00 eV at 0 and −0.07 eV at −1. HSE06 wasn't run in that cell, and its energies at those charges are given the same changes. Any other charge takes the change of the nearest one that was repeated without a trapped carrier. Where its own electron is spread and not trapped, that state takes the change of the one without it.", "As the Fermi level rises through the gap, the defect's charge goes from +1 to −1. (+1/−1) lies 5.39 eV above the valence-band top and 0.40 eV below the conduction-band bottom. It takes more than one electron at once, but there the charge 0 lies 0.07 eV higher, so near that a negative U isn't shown.", "Counting from the valence-band top, the study from r²SCAN's energies, in the same gap, has (+1/0) at 5.20 eV. That study's energy at a charge of 0 isn't plain r²SCAN's, whose self-interaction tends to spread a carrier. The trapped electron's energy is taken from its orbital, as calculated in the same structure without that carrier. Not all of that study's levels are settled.", "At a charge of +1, it has 4 B at 1.64 Å, where N had 4 B at 1.56 Å. At a charge of −1, it has 3 B at 1.53 Å, where N had 4 B at 1.56 Å (of which 1 B is now 2.33 Å away).", "The defect's own relaxation in HSE06 gained 0.00 eV at +1, 0.01 eV at 0 and 0.01 eV at −1. With self-interaction taken out, the study in r²SCAN traps an electron 0.59 eV from the conduction-band bottom, at a charge of 0. Methods can differ by half an eV or more on such a carrier, even on one structure.", "The following capture's numbers are only for information, and aren't settled, since one of its two states isn't counted as stable. At a charge of −1 the defect can capture a hole from the valence-band top, which frees 5.32 eV. The atoms then move, by 2.0 amu^½ Å in mass-weighted distance, and give 2.08 eV to phonons, so the emission peaks at 3.24 eV. Of that relaxation, 0.15 eV is the correction for the cell's size, mostly for the ions' polarisation beyond it. The motion and its forces are only those within the cell. By the forces that set off that motion, the phonons' mean energy is 95 meV, and so the Huang–Rhys factor is 22. That makes the band 1.05 eV wide at half its height in the cold, and 1.07 eV at 300 K. The two states' parabolas cross 1.3 eV up, which is the classical barrier to capture without light. Any error in HSE06's gap passes into these energies. This capture is at the level (0/−1), 5.32 eV above the valence-band top and 0.47 eV below the conduction-band bottom. That isn't among the levels above, since the state at a charge of 0 misses being stable by 0.07 eV where it comes nearest. In that state, with one unpaired electron and 31% of the atoms' spin on one B, it has 3 B at 1.54 Å, where N had 4 B at 1.56 Å (of which 1 B is now 2.15 Å away).", "No starting structure put a second electron into the first one's distortion, so a state with two may lie lower than any here, which would deepen its level or add one.", "HSE06 often makes so wide a gap too narrow, by a few tenths of an eV or, in the widest, by over 2 eV, so levels may lie further from one edge or both than is given, and one just inside the true gap may be missed."], "on DD-RSH-CAM": ["Our DFT code then relaxed the perfect cell and four of the defect's structures in DD-RSH-CAM, on the same lattice. The perfect cell's atoms hardly moved. The valence-band top is the perfect cell's highest level, moved by DD-RSH-CAM's step from its k-point to the true top, and the gap of 6.5 eV is DD-RSH-CAM's by our DFT code. DD-RSH-CAM's share of exact exchange falls from 100% at short range to 22% at long range, which is the inverse of the crystal's electronic permittivity, and is half way between at 0.3 Å.", "At each structure's end our DFT code searched for a lower electronic state, with the net spin free. The atoms were held in that search, so it can miss a state that is lower only once they have moved. For the states that count it found none more than 0.03 eV lower.", "With r²SCAN, VASP also relaxed the states that are stable or nearly so in a larger supercell, of 280 atoms whose images lie 13.0 Å apart, and corrected them likewise. That changed their energies by −0.03 eV at +1, 0.00 eV at 0 and −0.07 eV at −1. DD-RSH-CAM wasn't run in that cell, and its energies at those charges are given the same changes. Any other charge takes the change of the nearest one that was repeated without a trapped carrier. Where its own electron is spread and not trapped, that state takes the change of the one without it.", "As the Fermi level rises through the gap, the defect's charge goes from +1 to −1. (+1/−1) lies 5.88 eV above the valence-band top and 0.67 eV below the conduction-band bottom. It takes more than one electron at once, but there the charge 0 lies 0.05 eV higher, so near that a negative U isn't shown.", "Counting from the valence-band top, the study from r²SCAN's energies, in HSE06's gap of 5.8 eV, has (+1/0) at 5.20 eV. That puts (+1/0) 0.59 eV below HSE06's conduction-band bottom. That study's energy at a charge of 0 isn't plain r²SCAN's, whose self-interaction tends to spread a carrier. The trapped electron's energy is taken from its orbital, as calculated in the same structure without that carrier. Not all of that study's levels are settled.", "At a charge of +1, it has 4 B at 1.64 Å, where N had 4 B at 1.56 Å. At a charge of −1, it has 3 B at 1.53 Å, where N had 4 B at 1.56 Å (of which 1 B is now 2.34 Å away).", "The defect's own relaxation in DD-RSH-CAM gained 0.00 eV at +1, 0.01 eV at 0 and 0.02 eV at −1. With self-interaction taken out, the study in r²SCAN traps an electron 0.59 eV from the conduction-band bottom, at a charge of 0. Methods can differ by half an eV or more on such a carrier, even on one structure.", "The following capture's numbers are only for information, and aren't settled, since one of its two states isn't counted as stable. At a charge of −1 the defect can capture a hole from the valence-band top, which frees 5.82 eV. The atoms then move, by 2.0 amu^½ Å in mass-weighted distance, and give 2.12 eV to phonons, so the emission peaks at 3.70 eV. Of that relaxation, 0.15 eV is the correction for the cell's size, mostly for the ions' polarisation beyond it. The motion and its forces are only those within the cell. By the forces that set off that motion, the phonons' mean energy is 96 meV, and so the Huang–Rhys factor is 22. That makes the band 1.06 eV wide at half its height in the cold, and 1.09 eV at 300 K. The two states' parabolas cross 1.6 eV up, which is the classical barrier to capture without light. Any error in DD-RSH-CAM's gap passes into these energies. This capture is at the level (0/−1), 5.82 eV above the valence-band top and 0.72 eV below the conduction-band bottom. That isn't among the levels above, since the state at a charge of 0 misses being stable by 0.05 eV where it comes nearest. In that state, with one unpaired electron and 31% of the atoms' spin on one B, it has 3 B at 1.54 Å, where N had 4 B at 1.56 Å (of which 1 B is now 2.16 Å away).", "No starting structure put a second electron into the first one's distortion, so a state with two may lie lower than any here, which would deepen its level or add one."]}, "run_times": ["HSE06 single point, with a search for lower states, in our DFT code, 2 runs (128 atoms): 202 to 361 s each on 8 vCPUs (AMD EPYC, Intel Xeon).", "HSE06 relaxation, with a search for lower states, in our DFT code, 6 runs (128 atoms): 98 to 2,061 s each on 8 vCPUs (AMD EPYC, Intel Xeon).", "HSE06 band edges of the host in our DFT code (2 atoms): 6 s on 16 vCPUs (AMD EPYC).", "DD-RSH-CAM single point, with a search for lower states, in our DFT code, 2 runs (128 atoms): 342 to 370 s each on 8 vCPUs (AMD EPYC).", "DD-RSH-CAM relaxation, with a search for lower states, in our DFT code, 6 runs (128 atoms): 155 to 1,309 s each on 8 vCPUs (AMD EPYC, Intel Xeon).", "DD-RSH-CAM band edges of the host in our DFT code (2 atoms): 8 s on 16 vCPUs (AMD EPYC).", "HSE06 single point of a reference in our DFT code, 2 runs (2 atoms): 6 to 10 s each on 8 vCPUs (AMD EPYC).", "r²SCAN single point, with a search for lower states, in our DFT code, 3 runs (128 atoms): 43 to 56 s each on 8 vCPUs (AMD EPYC).", "r²SCAN single point of a reference in our DFT code, 2 runs (2 atoms): 3 to 9 s each on 8 vCPUs (AMD EPYC)."]}